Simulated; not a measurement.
{"subject": "Diffusion of one Mo adatom on monolayer 1T-HfSe₂", "series": ["Adatoms on monolayer 1T-HfSe₂, in which the adatom changes", "Mo adatoms on free-standing monolayers, in which the monolayer changes"], "substrate": "The cell has Hf₁₆Se₃₂ and one adatom, in 15.02 × 15.02 Å at 60°, and is 18.6 Å high. The sheet is free-standing, with no atom held, and its unstrained r²SCAN+rVV10 lattice constant is 3.755 Å. The clean slab was relaxed in each semilocal method, also from one random shake, which found nothing lower by over 0.02 eV.", "method": {"r²SCAN+rVV10": "Plane-wave PAW in the DFT code, with a cutoff of 450 eV (the middle of a smooth one), 2 × 2 k-points centred on Γ, Gaussian smearing of 0.01 eV extrapolated to zero, and a dipole correction. Spin is collinear, with a free moment. Each site and saddle is converged to 0.03 eV/Å on DFT's own forces, and each saddle's DFT curvature along its path is negative or nearly zero, unless a doubt says otherwise. Forces had an SCF tolerance of 1e-6 eV an atom, which is looser than the default. Each energy had the default, and the program's search for lower electronic states.", "rev-vdW-DF2": "Converged in the same way at its own lattice constant (-0.1%), with a cutoff of 420 eV. Its points began at r²SCAN+rVV10's, and it had no search of its own for other sites or paths.", "PBEsol": "Converged in the same way at its own lattice constant (-1.2%), with a cutoff of 420 eV. r²SCAN+rVV10's points didn't give its barriers, so it had a search of its own, from those paths.", "HSE06+D3(BJ)": "Single points on r²SCAN+rVV10's structures, at 420 eV, with the search for lower electronic states. D3 has its published weights, under which its coefficients can jump along a path, so the barriers are HSE06's without it. Only each route's highest saddle was repeated.", "search": "The learned potential PET-MAD-S v1.6.0 and then PET-OMat-S v1.0.0, corrected to this case's 65 r²SCAN+rVV10 points, proposed the structures. From 8 unlike places it found 4 sites and traced 7 paths between sites. Exchange with the surface's atoms isn't covered. Every energy here is DFT's, but which sites a saddle joins, and the stability of each point in other directions, rest on that corrected potential.", "left_out": "The energies have no zero-point or thermal part, and no spin–orbit coupling. The cell is neutral, and the surface has no defects but those named."}, "known_errors": ["Against 87 measured barriers on flat faces, mostly of metals, r²SCAN+rVV10's median error is 26% (0.08 eV), more often too high than too low, which misses our mark of 20%. Between cases that share an adatom or a substrate and differ by over 0.1 eV, it has the right order in 169 of 186 pairs, with a mean error of 47% of the mean difference. The measurements have errors too, and those of different laboratories sometimes differ severalfold. Only 9 of them aren't on metals (Ge(001), Si(001), TiO2(110), graphene), and there the median error is 31% (0.09 eV), or 26% in PBEsol.", "Against 26 measured adsorption energies of metal atoms, nearly all on metals, r²SCAN+rVV10's median error is 26% (0.53 eV; always guessing the measured median gives 15%), and it binds too strongly in 21. That misses our mark of 10%.", "A harder search from other starts, begun on another potential, was made for 10 random cases of this sort. It changed 1 of 8 barriers by over 0.03 eV (+0.03 eV), and 1 more had a value in only one of the searches. Rearranged structures are only met by chance, and it met one over 0.1 eV below the usual search's lowest in none of those cases. In one its lowest site was 0.4 eV (15%) higher.", "In 5 random cases on sheets, a wider cell changed barriers by a mean of 0.01 eV (2% of their mean size) and at most 0.02 eV, and adsorption energies by a mean of 0.03 eV (1% of their mean size) and at most 0.08 eV. In 1 case the larger cell gave no barrier."], "meanings": "An adsorption energy is from the clean slab and the free atom, and is negative where the atom binds. A barrier for hopping is the highest saddle on the lowest route that was found from the adatom's lowest site to a copy of it, less that site's energy. A structure counts as rearranged, and not as a site, if an atom of the slab has left its place, or if the adatom lies over 2 Å below where it would touch the slab from above (by covalent radii).", "doubts": ["Some of these results are doubtful; see the notes after them."], "energies_eV": {"barrier for hopping, in the easiest direction": {"r²SCAN+rVV10": 1.165, "rev-vdW-DF2": 0.987, "PBEsol": 1.018, "HSE06": 1.174}, "adsorption energy": {"r²SCAN+rVV10": -2.761, "rev-vdW-DF2": -3.785, "PBEsol": -4.299, "HSE06+D3(BJ)": -3.014}}, "agreement_between_methods": ["The barrier for hopping spans 0.187 eV among these 4 methods, or 17% of their mean size.", "The adsorption energy spans 1.538 eV among these 4 methods, or 44% of their mean size.", "They agree on the sign of each energy that more than one of them gives."], "rates_per_second": {"about": "At 25, 100, 250 and 400 °C, for crossing one copy of that saddle from the site that its barrier counts from, by transition-state theory with no tunnelling or recrossing. Every method takes r²SCAN+rVV10's prefactors, which treat the adatom alone, on a held slab, as a quantum harmonic oscillator. The prefactors haven't been checked against measurements, and an error of 0.1 eV in a barrier changes a rate 49-fold at 25 °C and 5.6-fold at 400 °C.", "hopping, in the easiest direction": {"prefactor": "6.2e12, 6.1e12, 6.1e12, 6.0e12 (from vibrations of 5.3, 6.2 and 6.2 THz at the site, and 5.0 and 6.9 THz across the saddle)", "r²SCAN+rVV10": "1.3e-7, 1.1e-3, 3.6e1, 1.1e4", "rev-vdW-DF2": "1.3e-4, 2.9e-1, 1.9e3, 2.5e5", "PBEsol": "3.8e-5, 1.1e-1, 9.4e2, 1.4e5", "HSE06": "8.9e-8, 8.5e-4, 3.0e1, 9.8e3", "fastest_over_slowest": "1.4e3, 3.4e2, 63, 25"}}, "routes_in_r²SCAN+rVV10": {"barrier for hopping, in the easiest direction": "Routes of this height span the whole plane. On the corrected potential one of them has 1 move, of 3.8 Å, and advances by (-3.8, 0.0) Å."}, "sites_and_saddles_in_r²SCAN+rVV10": {"lowest site": {"place": "the site above a chalcogen of the lower plane", "nearest_neighbours_A": "3 Se at 2.44, 3 Hf at 2.91", "height_over_the_clean_slab's_outermost_atom_A": 0.65, "most_displaced_atom_of_the_slab": "Se, by 0.27 Å", "adatom's_Bader_charge_e": 0.43, "adatom's_Hirshfeld_moment_muB": 0.0, "highest_filled_and_lowest_empty_level_at_the_sampled_k_points_from_the_vacuum_eV": {"r²SCAN+rVV10": [-5.52, -4.54], "HSE06+D3(BJ)": [-5.75, -4.34]}, "atoms_around_the_adatom_A": "Mo 0.00 0.00 0.00; Se 2.07 -1.19 -0.50; Se -2.07 -1.19 -0.50; Se 0.00 2.39 -0.50; Hf 0.00 -2.04 -2.07; Hf 1.77 1.02 -2.07; Hf -1.77 1.02 -2.07; Se 0.00 0.00 -3.81"}, "saddle of the hop": {"energy_over_the_lowest_site_eV": 1.165, "nearest_neighbours_A": "1 Se at 2.43, 1 Se at 2.48, 1 Hf at 2.61, 1 Se at 2.69, 1 Hf at 3.09", "height_over_the_clean_slab's_outermost_atom_A": 0.28, "most_displaced_atom_of_the_slab": "Se, by 0.99 Å, with its neighbours 1 Mo at 2.43, 1 Hf at 2.64, 1 Hf at 2.72 Å", "adatom's_Bader_charge_e": 0.45, "adatom's_Hirshfeld_moment_muB": 1.57, "cell's_moment_muB": 2.0, "highest_filled_and_lowest_empty_level_at_the_sampled_k_points_from_the_vacuum_eV": {"r²SCAN+rVV10": [-5.32, -4.8], "HSE06+D3(BJ)": [-5.48, -4.63]}, "adatom's_rough_share_of_the_motion_along_the_path": 0.57, "atoms_around_the_adatom_A": "Mo 0.00 0.00 0.00; Se 2.38 0.40 0.32; Se -2.42 0.17 -0.50; Hf -0.37 -0.80 -2.46; Se -0.26 -2.65 -0.39; Hf 1.56 2.11 -1.64; Se -0.36 3.21 -0.15; Hf -2.14 2.33 -1.97; Se -0.24 1.49 -3.67; Hf 3.56 -0.87 -1.68"}, "other site 1": {"energy_over_the_lowest_site_eV": 0.372, "place": "the site above a chalcogen of the lower plane", "nearest_neighbours_A": "3 Se at 2.46, 1 Se at 2.65, 3 Hf at 2.81", "height_over_the_clean_slab's_outermost_atom_A": 0.09, "most_displaced_atom_of_the_slab": "Se, by 0.55 Å", "adatom's_Bader_charge_e": 0.51, "adatom's_Hirshfeld_moment_muB": 1.16, "cell's_moment_muB": 2.0, "highest_filled_and_lowest_empty_level_at_the_sampled_k_points_from_the_vacuum_eV": {"r²SCAN+rVV10": [-5.07, -4.83]}, "atoms_around_the_adatom_A": "Mo 0.00 0.00 0.00; Se 2.13 -1.23 0.04; Se 0.00 2.46 0.04; Se -2.13 -1.23 0.04; Se 0.00 0.00 -2.65; Hf 2.06 1.19 -1.50; Hf 0.00 -2.38 -1.50; Hf -2.06 1.19 -1.50"}}, "in_the_other_searches": {"PBEsol": {"lowest site": {"place": "the site above a chalcogen of the lower plane", "nearest_neighbours_A": "3 Se at 2.42, 3 Hf at 2.91", "size_of_the_adatom's_moment_muB": 0.0}, "saddle of the easiest hop": {"nearest_neighbours_A": "1 Se at 2.35, 1 Se at 2.53, 1 Hf at 2.57, 1 Se at 2.61, 1 Se at 2.84, 1 Hf at 2.85", "size_of_the_adatom's_moment_muB": 0.0}}}, "clean_surface": {"band_edges_on_a_Γ_centred_3x3_mesh_from_the_vacuum_eV": {"r²SCAN+rVV10": [-5.9, -4.94], "HSE06+D3(BJ)": [-6.1, -4.78]}, "the_same_at_the_k_points_of_the_adatom's_runs,_which_can_miss_the_edges": {"r²SCAN+rVV10": [-5.9, -4.95], "HSE06+D3(BJ)": [-6.1, -4.78]}}, "free_atom": {"moment_muB": {"r²SCAN+rVV10": 6.0, "rev-vdW-DF2": 6.0, "PBEsol": 6.0, "HSE06+D3(BJ)": 6.0}}, "notes_on_the_results": {"doubts": ["The search in PBEsol ended with a site or path that DFT hadn't converged and that might change a barrier.", "In r²SCAN+rVV10 and HSE06+D3(BJ) the spin differs between a site and its saddle. The barrier assumes that it changes freely, and a crossing of the two states elsewhere on the path could lie higher."]}, "run_times": ["r²SCAN+rVV10 scan of a sheet's lattice constant in the DFT code (3 atoms): 20 s on 8 vCPUs (AMD EPYC).", "r²SCAN+rVV10 relaxation of a clean slab (48 atoms): 264 s on 16 vCPUs (AMD EPYC).", "search for sites and paths on the learned potential PET-MAD-S v1.6.0 (49 atoms): 95 s on 8 vCPUs (Intel Xeon).", "r²SCAN+rVV10 single points that steer the search in the DFT code, 8 runs (49 atoms): 13 to 24 s each on one H100.", "search for sites and paths on the learned potential PET-OMat-S v1.0.0, corrected to the DFT points so far, 14 runs (49 atoms): 134 to 566 s each on 8 vCPUs (AMD EPYC, Intel Xeon).", "r²SCAN+rVV10 points that settle a minimum, and its search for lower states, in the DFT code, 3 runs (49 atoms): 35 to 45 s each on one H100.", "r²SCAN+rVV10 points that settle a saddle, and its search for lower states, in the DFT code, 6 runs (49 atoms): 46 to 153 s each on one H100.", "r²SCAN+rVV10 single point of a clean slab, with the search for lower states, in the DFT code (48 atoms): 236 s on 16 vCPUs (AMD EPYC).", "r²SCAN+rVV10 states of a free atom in the DFT code (1 atoms): 25 s on 8 vCPUs (AMD EPYC).", "r²SCAN+rVV10 single point of a clean slab, for its band edges, in the DFT code (48 atoms): 9 s on one H200.", "r²SCAN+rVV10 single points for the adatom's vibrations in the DFT code, 2 runs (49 atoms): 18 to 26 s each on one H100.", "rev-vdW-DF2 scan of a sheet's lattice constant in the DFT code (3 atoms): 25 s on 8 vCPUs (AMD EPYC).", "rev-vdW-DF2 relaxation of a clean slab, 2 runs (48 atoms): 17 to 152 s each on 16 vCPUs (AMD EPYC).", "rev-vdW-DF2 single point of a clean slab, with the search for lower states, in the DFT code (48 atoms): 123 s on 16 vCPUs (AMD EPYC).", "rev-vdW-DF2 states of a free atom in the DFT code (1 atoms): 18 s on 8 vCPUs (AMD EPYC).", "rev-vdW-DF2 points that settle a minimum, and its search for lower states, in the DFT code (49 atoms): 26 s on one H100.", "rev-vdW-DF2 points that settle a saddle, and its search for lower states, in the DFT code, 2 runs (49 atoms): 36 to 125 s each on one H100.", "PBEsol scan of a sheet's lattice constant in the DFT code (3 atoms): 18 s on 8 vCPUs (AMD EPYC).", "PBEsol relaxation of a clean slab, 2 runs (48 atoms): 10 to 121 s each on 16 vCPUs (AMD EPYC).", "PBEsol single point of a clean slab, with the search for lower states, in the DFT code (48 atoms): 105 s on 16 vCPUs (AMD EPYC).", "PBEsol states of a free atom in the DFT code (1 atoms): 10 s on 8 vCPUs (AMD EPYC).", "PBEsol points that settle a minimum, and its search for lower states, in the DFT code, 4 runs (49 atoms): 32 to 36 s each on one H100.", "PBEsol points that settle a saddle, and its search for lower states, in the DFT code, 9 runs (49 atoms): 31 to 70 s each on one H100.", "PBEsol single points that steer the search in the DFT code, 5 runs (49 atoms): 11 to 27 s each on one H100.", "HSE06+D3(BJ) single point of a clean slab, with the search for lower states, in the DFT code (48 atoms): 45 s on one H200.", "HSE06+D3(BJ) states of a free atom in the DFT code (1 atoms): 21 s on 8 vCPUs (AMD EPYC).", "HSE06+D3(BJ) single point of a clean slab, for its band edges, in the DFT code (48 atoms): 15 s on one H200.", "HSE06+D3(BJ) single points, with the search for lower states, in the DFT code (49 atoms): 84 s on one H100."]}